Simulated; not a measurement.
{"formula": "Ca8Pt2Ag", "space_group": "Cm", "property": "electric field gradients and quadrupole couplings", "method": {"name": "r²SCAN", "program": "dft", "known_error": "These runs use's own PAW data, which differ from the ground state's."}, "notes": ["The gradients are for atoms at rest. Vzz is the tensor's principal value of largest size. A coupling is the size of eQVzz/h, for the isotope's tabulated quadrupole moment Q (Stone, IAEA, INDC(NDS)-0833, 2021). A site's number counts its element's sites in the structure's order.", "Spin–orbit coupling is left out, which can move the gradients at and beside Pt. In our tests it moved some heavy elements' by next to nothing, and Bi's in Bi₂Se₃ by over half.", "We haven't compared a gradient at Pt with measurement, so the known error doesn't cover it."], "caution": "Some of these results are doubtful; see the notes after them.", "structure": {"cell": {"a": 8.987, "b": 13.146, "c": 5.926, "beta": 104.27}, "sites": [["Ca", "2a", 0, 0, 0], ["Ca", "2a", 0.2498, 0, 0.5939], ["Ca", "4b", 0.1215, 0.2632, 0.7934], ["Ca", "4b", 0.3219, 0.3659, 0.3794], ["Ca", "4b", 0.4239, 0.1347, 0.1998], ["Pt", "4b", 0.1246, 0.1859, 0.2975], ["Ag", "2a", 0.625, 0, 0.9108]], "relaxed_in": "r²SCAN", "starting_structure": "a calculated one from the Alexandria database"}, "values": {"sites": {"Ca1": {"Vzz_1e21_V_per_m2": 2.28, "asymmetry": 0.31, "isotope": "43Ca", "quadrupole_coupling_size_MHz": 2.25, "highest_NQR_line_MHz": 0.478}, "Ca2": {"Vzz_1e21_V_per_m2": 2.81, "asymmetry": 0.11, "isotope": "43Ca", "quadrupole_coupling_size_MHz": 2.77, "highest_NQR_line_MHz": 0.593}, "Ca3": {"Vzz_1e21_V_per_m2": -3.11, "asymmetry": 0.63, "isotope": "43Ca", "quadrupole_coupling_size_MHz": 3.07, "highest_NQR_line_MHz": 0.63}, "Ca4": {"Vzz_1e21_V_per_m2": -1.92, "asymmetry": 0.44, "isotope": "43Ca", "quadrupole_coupling_size_MHz": 1.89, "highest_NQR_line_MHz": 0.397}, "Ca5": {"Vzz_1e21_V_per_m2": 2.97, "asymmetry": 0.43, "isotope": "43Ca", "quadrupole_coupling_size_MHz": 2.93, "highest_NQR_line_MHz": 0.616}, "Pt": {"Vzz_1e21_V_per_m2": -11.1, "asymmetry": 0.08, "Vzz_axis": "at 78° to its shortest bond (to Ca)"}, "Ag": {"Vzz_1e21_V_per_m2": -5.52, "asymmetry": 0.87}}}, "ground_state": {"method": "r²SCAN", "program": "dft", "energy_above_hull_meV_per_atom": 63, "magnetic_order": "none"}, "notes_on_the_results": {"notes": ["By Löwdin's projections in the DFT code, Pt's d orbitals hold 9.19 electrons, and dxy + dx²−y² − (dxz + dyz)/2 − dz² is −0.02, with z along the axis of Vzz. These counts move charge from anions to cations, so they compare only between sites with like neighbours, and to about 0.03 electron. A positive imbalance makes Vzz more positive, but uneven p orbitals, which aren't counted, often outweigh it.", "The gradient at Pt is what is left of large parts that cancel.", "At Ca1, Ca2, Ca3, Ca4, Ca5 and Ag, a coarser mesh of k-points may change the gradient by up to a quarter, or by 0.04 × 10²¹ V/m² where it is small.", "Where the asymmetry is near 1, Vzz's sign and axis say little."]}, "run_times": {"this_property": ["r²SCAN single point with electric field gradients (11 atoms, 640 k-points): 9.8 min on 4 vCPUs (Intel Xeon).", "r²SCAN single point with electric field gradients on a coarser k-mesh as a check (11 atoms, 324 k-points): 72 s on 4 vCPUs (Intel Xeon).", "r²SCAN single point (11 atoms, 324 k-points): 33 s on 16 vCPUs (AMD EPYC).", "Together these used 53 vCPU-minutes."]}}